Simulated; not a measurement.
{"material": "amorphous Al₆₅Si₁₆Hf₁₀Zr₉ oxide", "nominal_atomic_percent": {"Al": 24.3, "Hf": 3.74, "O": 62.62, "Si": 5.98, "Zr": 3.36}, "how_its_cells_were_made": "The learned potential PET-MAD-S 1.6 cooled 6 melts of about 99 atoms (starting temperature 3000 to 3500 K) at 67 to 76 K/ps, with its pressure corrected to DFT's, to 45% of their starting temperature, and then to 300 K in a few ps. VASP, in r²SCAN+rVV10 without spin, then relaxed each glass's atoms and volume at 0 K. Springs kept the hot anions from pairing. So fast a quench leaves more disorder than a real glass has, and the composition may really crystallise or unmix.", "cell": "Number 3 of 6. One cell's values scatter about the glass's.", "atoms_in_the_cell": {"Al": 24, "Hf": 4, "O": 62, "Si": 6, "Zr": 3}, "structure": {"method": "A learned potential's quench, last relaxed in r²SCAN+rVV10 by our DFT code.", "cubic_cell_side_angstrom": 10.345, "positions_angstrom": {"Al": [[5.57, 0.79, 4.94], [3.27, 5.38, 0.24], [2.54, 0.06, 5.34], [4.9, 2.59, 2.31], [1.68, 4.95, 6.39], [4.34, 1.72, 7.21], [3.18, 1.85, 0.24], [5.41, 7.3, 9.71], [5.38, 3.53, 10.1], [7.63, 8.09, 1.58], [5.63, 3.83, 5.04], [7.77, 8.91, 6.06], [4.18, 4.47, 7.81], [9.53, 6.31, 2.52], [0.39, 1.1, 10.04], [0.37, 5.46, 9.15], [3.37, 7.69, 1.84], [1.58, 2.59, 7.67], [9.93, 6.4, 5.29], [2.14, 7.25, 4.92], [5.43, 10.11, 0.94], [6.97, 5.95, 3.55], [8.36, 6.64, 9.17], [3.71, 5.24, 3.55]], "Hf": [[5.11, 8.26, 4.14], [2.11, 8.89, 9.92], [9.39, 3.68, 3.98], [8.11, 4.05, 1.03]], "O": [[1.75, 2.06, 9.4], [5.34, 2.28, 5.84], [4.72, 8.9, 2.06], [1.68, 5.85, 10.14], [7.43, 6.06, 7.82], [7.13, 7.36, 10.28], [1.05, 6.75, 6.35], [1.75, 8.39, 1.45], [1.41, 9.02, 5.45], [5.2, 6.13, 3.93], [3.41, 5.86, 1.95], [4.42, 3.64, 3.71], [9.85, 4.62, 2.19], [7.17, 9.88, 1.52], [7.14, 0.74, 9.3], [3.04, 5.83, 7.63], [0.05, 4.65, 5.42], [4.75, 2.88, 8.48], [0.81, 4.3, 7.91], [5.31, 0.26, 7.42], [9.11, 5.2, 9.92], [5.87, 1.42, 3.31], [0.73, 2.69, 3.52], [6.86, 9.94, 4.88], [3.12, 0.07, 10.29], [5.01, 1.51, 0.74], [2.45, 8.37, 7.98], [7.29, 8.91, 7.78], [2.76, 1.03, 6.8], [3.09, 7.89, 3.57], [6.51, 7.47, 5.7], [0.48, 9.86, 9.15], [9.33, 9.86, 3.54], [8.15, 2.16, 7.37], [7.67, 5.81, 1.88], [1.8, 0.36, 3.72], [5.41, 5.02, 6.51], [6.86, 7.77, 3.14], [3.61, 3.61, 0.28], [5.5, 9.21, 9.71], [2.56, 5.47, 4.83], [10.0, 7.16, 8.62], [9.4, 7.88, 1.74], [4.93, 5.32, 9.5], [0.69, 0.85, 1.45], [9.14, 7.78, 6.05], [9.16, 10.15, 6.52], [8.43, 2.48, 2.3], [0.34, 1.87, 6.7], [2.92, 3.54, 6.86], [7.13, 3.35, 9.58], [3.73, 7.66, 5.83], [9.32, 2.09, 9.83], [8.7, 6.02, 4.1], [3.76, 7.43, 0.04], [8.68, 1.88, 4.87], [0.55, 7.08, 3.8], [2.97, 2.01, 2.08], [5.1, 7.31, 7.9], [4.21, 10.08, 4.83], [7.14, 4.23, 4.29], [6.03, 3.75, 1.43]], "Si": [[1.52, 1.6, 2.68], [6.21, 6.44, 6.9], [6.32, 9.95, 8.48], [3.51, 7.34, 7.36], [9.2, 1.43, 6.36], [7.96, 2.09, 8.97]], "Zr": [[0.62, 9.01, 3.07], [7.87, 0.74, 3.08], [0.25, 8.64, 7.23]]}}, "density": {"method": "The volume that VASP's r²SCAN+rVV10 gave after the learned potential's quench.", "known_error": "It was 4% from the measured density (root mean square) in 45 oxide glasses and dense films.", "g_per_cm3": 4.19}, "thermal_conductivity": {"method": "Calculated by the harmonic theory of Allen and Feldman, in r²SCAN+rVV10 without spin, by our plane-wave PAW DFT code. That relaxed the cell's atoms again at its volume, to 0.003 eV/Å, and found its force constants by perturbation theory, at 500 eV and Γ. They were interpolated to 4×4×4 wavevectors, with the long-ranged forces of the Born charges. A mode's diffusivity sums its couplings to the others by the heat flux, and we gave that sum's delta function a Gaussian's standard deviation of 1.5 meV, which is four spacings of the lower half of the modes. The modes have Bose–Einstein statistics, and the structure is frozen at every temperature. Anharmonicity, the long free paths of sound waves, any electrons' heat and a film's interfaces are left out.", "known_error": "It usually reads low, and it failed its check on films. For about 55 bulk oxide glasses at room temperature, it gave a median 0.8 of the measured value, and 0.65 to 1.1 for eight in ten. About a quarter of those were measured as diffusivities, which we multiplied by our own heat capacities. For 19 oxide and nitride films the median was 0.8 too, but that range was 0.5 to 1.6, and it predicted the changes between one laboratory's films no better than assuming none. In–Zn and In–Ga–Zn oxides read 0.45 to 0.75, and no oxide of Hf or Zr could be checked. Other temperatures are nearly unchecked, and the cold values can be much lower still, as Si₃N₄'s was at 100 K.", "at_300_k_w_per_m_k": 1.15, "along_x_y_and_z_at_300_k_w_per_m_k": [1.13, 1.14, 1.19], "by_temperature_w_per_m_k": {"100 K": 0.448, "150 K": 0.701, "200 K": 0.898, "250 K": 1.04, "300 K": 1.15, "400 K": 1.29, "500 K": 1.37, "600 K": 1.42}}, "dielectric_response": {"method": "Perturbation theory in r²SCAN+rVV10 by our DFT code, on a shifted 2×2×2 mesh, with the ions' part from the harmonic modes at Γ. One soft mode can dominate that part in a cell.", "known_error": "These weren't themselves checked against measurements. In 356 oxide cells both constants were a median 2% above those of a method in VASP, whose static constant erred by about 25% against measured oxides. That one was 1.6 to 1.8 times too high for five of nine films with much La or Zr, and only 0.4 to 0.6 of the four highest measured constants, those of Nb₂O₅, SrTa₂O₆, LaLuO₃ and a bismuth borate.", "electronic_dielectric_constant": 3.13, "static_dielectric_constant": 11.0, "mean_born_charges_e": {"Al": 2.87, "Hf": 4.61, "O": -1.97, "Si": 3.32, "Zr": 4.83}}, "run_times": ["r²SCAN+rVV10 relaxation, perturbation theory with a field and Allen–Feldman sums in our DFT code (99 atoms): 434 s on 16 vCPUs (AMD EPYC)."]}